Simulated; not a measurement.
{"formula": "Zn3Ga3Al", "space_group": "P6_3/m", "property": "optical response and colour of a metal", "method": {"name": "r²SCAN", "program": "dft", "known_error": "In our tests on 21 metals, its reflectance near 633 nm missed the measured one by 4 percentage points in the median, but by 19 to 28 in copper, TiN and AuAl₂, and in an earlier test by 38 in VN."}, "notes": ["The spectrum is that of independent particles, without local fields or spin–orbit coupling. The free electrons' damping isn't calculated, but taken as 0.1 eV. The transitions between bands are smeared by 0.1 eV, and their lifetimes, which would smooth peaks and dips, are left out.", "A reflectance is a flat surface's at normal incidence, and the colour is that of its mirror reflection in daylight. They and ε are means over polarisations. The film is free-standing and has that mean ε, and the sunlight is AM1.5G. The sphere is far smaller than the wavelength, and a value for a range is a mean over photon energy.", "The lowest plasmon is taken as the first energy at which ε₁ rises through zero with an ε₂ under 2, or under 5 if that zero is sharp. The strongest peak of energy loss can lie far higher. Over 8 eV ε₁ often grazes zero, so the plasmon can be many eV wide, and another zero could have counted. Its energy hasn't been tested against measurement."], "values": {"unscreened_plasma_energy_of_free_electrons_eV": 9.63, "least_unscreened_plasma_energy_over_polarisations_eV": 9.48, "polarisation_of_plasmon_and_onset": "none, as they are those of the mean ε", "lowest_plasmon_eV": 13.6, "interband_onset_eV": null, "reflectance_percent": {"450 nm": 95, "550 nm": 95, "633 nm": 95, "650 nm": 95}, "permittivity_at_633_nm": {"ε1": -58, "ε2": 12}, "interband_ε2": {"0.5 eV": 372, "0.75 eV": 158, "1 eV": 77, "1.25 eV": 41, "1.5 eV": 24, "2 eV": 10, "3 eV": 2.9, "5 eV": 0.73}, "plasmonic_quality_−ε1/ε2_at_633_nm": 4.8, "colour_CIELAB": {"L*": 98, "a*": 0, "b*": 0, "C*": 0}, "sunlight_absorbed_by_an_opaque_piece_percent": 5, "daylight_through_a_10_nm_film_percent": 10, "width_of_hyperbolic_range_eV": 0.0, "absorption_of_a_small_sphere_in_water_um2_per_um3": {"400 to 700 nm": 1.4, "700 to 1350 nm": 0.38}, "mean_interband_ε2_from_800_to_2500_nm": 110}, "structure": {"cell": {"a": 7.391, "c": 4.78}, "sites": [["Zn", "6h", 0.0564, 0.2347, 0.25], ["Ga", "6h", 0.4667, 0.3719, 0.25], ["Al", "2c", "1/3", "2/3", 0.25]], "relaxed_in": "r²SCAN", "starting_structure": "a calculated one from the Alexandria database"}, "ground_state": {"method": "r²SCAN", "program": "dft", "energy_above_hull_meV_per_atom": 126, "magnetic_order": "none"}, "notes_on_the_results": {"notes": ["The free electrons' plasma energy is 9.63 eV (9.5 across c and 9.9 along c). With the transitions between bands, the lowest plasmon lies at 13.60 eV, where the mean ε₁ rises through zero and ε₂, with the free electrons' part, is 0.30.", "The mean ε₂ of the transitions between bands is already over 1 at 0.3 eV, the lowest energy that is looked at, so no onset is given. But it falls under 1 higher up. Counting only energies below 5 eV, it stays there longest from 4.42 eV, and that stretch lasts up to 20 eV, as far as is looked. A clear window, in which it stays under 1 just above the plasmon, is looked for only where the plasmon lies under 5 eV.", "The absorption of a small sphere of it in water has no strong, clear peak between 0.5 and 5 eV, but rises to 23 μm² per μm³ by 5 eV. The sphere's plasmon needs ε₁ near −3.5 and a small ε₂."]}, "run_times": {"this_property": ["r²SCAN single point with independent-particle optics (14 atoms, 324 k-points, 149 bands, k·p interpolation between the k-points): 3.0 min on 4 vCPUs (Intel Xeon)."]}}